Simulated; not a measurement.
{"formula": "La3Mg2SbO9", "space_group": "P2_1/c", "property": "electric field gradients and quadrupole couplings", "method": {"name": "r²SCAN", "program": "dft", "known_error": "In our tests on 74 crystals, 83 quadrupole couplings of various elements lay typically 10% from the measured ones, and within 25% four times in five, though small ones can be far off."}, "notes": ["The gradients are for atoms at rest. Vzz is the tensor's principal value of largest size. A coupling is the size of eQVzz/h, for the isotope's tabulated quadrupole moment Q (Stone, IAEA, INDC(NDS)-0833, 2021). A site's number counts its element's sites in the structure's order.", "Spin–orbit coupling is left out, which can move the gradients at and beside Sb. In our tests it moved some heavy elements' by next to nothing, and Bi's in Bi₂Se₃ by over half.", "The remaining notes are on the crystal's structure and ground state.", "The gap in r²SCAN is typically 20 to 30% too narrow, by our tests."], "structure": {"cell": {"a": 7.983, "b": 5.673, "c": 18.61, "beta": 115.38}, "sites": [["La", "4e", 0.0823, 0.0304, 0.8413], ["La", "4e", 0.234, 0.545, 0.0046], ["La", "4e", 0.3902, 0.0401, 0.1553], ["Mg", "2a", 0, 0, 0], ["Mg", "2b", 0.5, 0, 0], ["Mg", "4e", 0.1706, 0.5059, 0.1701], ["Sb", "4e", 0.3334, -0.0004, 0.3325], ["O", "4e", 0.1123, 0.2049, 0.5728], ["O", "4e", 0.1204, 0.019, 0.361], ["O", "4e", 0.1329, 0.7068, 0.5995], ["O", "4e", 0.1958, 0.2042, 0.239], ["O", "4e", 0.2181, 0.7169, 0.2675], ["O", "4e", 0.2307, 0.5291, 0.4769], ["O", "4e", 0.4438, 0.2191, 0.9], ["O", "4e", 0.4568, 0.0168, 0.698], ["O", "4e", 0.4773, 0.704, 0.9254]], "relaxed_in": "r²SCAN", "starting_structure": "a guess, made by putting other elements into another crystal's structure, and relaxing or resizing it with learned potentials"}, "values": {"sites": {"La1": {"Vzz_1e21_V_per_m2": -14.5, "asymmetry": 0.65, "isotope": "139La", "quadrupole_coupling_size_MHz": 72.3, "highest_NQR_line_MHz": 14.8}, "La2": {"Vzz_1e21_V_per_m2": -14.8, "asymmetry": 0.34, "isotope": "139La", "quadrupole_coupling_size_MHz": 73.7, "highest_NQR_line_MHz": 15.6}, "La3": {"Vzz_1e21_V_per_m2": -7.38, "asymmetry": 0.63, "isotope": "139La", "quadrupole_coupling_size_MHz": 36.7, "highest_NQR_line_MHz": 7.55}, "Mg1": {"Vzz_1e21_V_per_m2": 0.4, "asymmetry": 0.61, "isotope": "25Mg", "quadrupole_coupling_size_MHz": 1.92, "highest_NQR_line_MHz": 0.541}, "Mg2": {"Vzz_1e21_V_per_m2": -2.41, "asymmetry": 0.07, "isotope": "25Mg", "quadrupole_coupling_size_MHz": 11.6, "highest_NQR_line_MHz": 3.47}, "Mg3": {"Vzz_1e21_V_per_m2": 1.28, "asymmetry": 0.14, "isotope": "25Mg", "quadrupole_coupling_size_MHz": 6.17, "highest_NQR_line_MHz": 1.84}, "Sb": {"Vzz_1e21_V_per_m2": 1.0, "asymmetry": 0.53, "Vzz_axis": "at 61° to its shortest bond (to O)", "isotope": "121Sb", "quadrupole_coupling_size_MHz": 13.1, "highest_NQR_line_MHz": 3.76}, "O1": {"Vzz_1e21_V_per_m2": 1.58, "asymmetry": 0.08, "isotope": "17O", "quadrupole_coupling_size_MHz": 0.976, "highest_NQR_line_MHz": 0.293}, "O2": {"Vzz_1e21_V_per_m2": 6.69, "asymmetry": 0.26, "isotope": "17O", "quadrupole_coupling_size_MHz": 4.14, "highest_NQR_line_MHz": 1.23}, "O3": {"Vzz_1e21_V_per_m2": 1.63, "asymmetry": 0.2, "isotope": "17O", "quadrupole_coupling_size_MHz": 1.01, "highest_NQR_line_MHz": 0.301}, "O4": {"Vzz_1e21_V_per_m2": 6.71, "asymmetry": 0.33, "isotope": "17O", "quadrupole_coupling_size_MHz": 4.15, "highest_NQR_line_MHz": 1.22}, "O5": {"Vzz_1e21_V_per_m2": 7.06, "asymmetry": 0.26, "isotope": "17O", "quadrupole_coupling_size_MHz": 4.37, "highest_NQR_line_MHz": 1.29}, "O6": {"Vzz_1e21_V_per_m2": 0.59, "asymmetry": 0.46, "isotope": "17O", "quadrupole_coupling_size_MHz": 0.364, "highest_NQR_line_MHz": 0.105}, "O7": {"Vzz_1e21_V_per_m2": 6.82, "asymmetry": 0.33, "isotope": "17O", "quadrupole_coupling_size_MHz": 4.22, "highest_NQR_line_MHz": 1.24}, "O8": {"Vzz_1e21_V_per_m2": 7.09, "asymmetry": 0.11, "isotope": "17O", "quadrupole_coupling_size_MHz": 4.39, "highest_NQR_line_MHz": 1.31}, "O9": {"Vzz_1e21_V_per_m2": 6.89, "asymmetry": 0.2, "isotope": "17O", "quadrupole_coupling_size_MHz": 4.26, "highest_NQR_line_MHz": 1.27}}}, "ground_state": {"method": "r²SCAN", "program": "dft", "energy_above_hull_meV_per_atom": 0, "magnetic_order": "none"}, "notes_on_the_results": {"notes": ["By Löwdin's projections, Sb's p orbital along the axis of Vzz holds 0.60 electrons, and the two across it 0.61 each on average. These counts move charge from anions to cations, so they compare only between sites with like neighbours, and to about 0.03 electron. In our tests an imbalance of under 0.2 electron followed the gradient poorly."]}, "run_times": {"this_property": ["r²SCAN single point with electric field gradients (60 atoms, 60 k-points): 37 s on 16 vCPUs (Intel Xeon).", "r²SCAN single point (60 atoms, 60 k-points): 70 s on 16 vCPUs (Intel Xeon).", "Together these used 29 vCPU-minutes."]}}